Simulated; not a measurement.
{"formula": "Fe2NbSn", "space_group": "Fm-3m", "property": "Mössbauer parameters", "of": {"nucleus": "119Sn"}, "method": {"name": "r²SCAN", "program": "dft", "known_error": "In our tests its isomer shifts missed 27 measured ones by 0.12 mm/s on average, and its splittings were typically a quarter off, and too large for tin(II)."}, "notes": ["The parameters are for atoms at rest. Velocities are for the γ ray of 23.87 keV. The splitting has the sign of eQVzz, for the excited level's tabulated quadrupole moment Q of −132 mb (Stone, IAEA, INDC(NDS)-0833, 2021).", "The hyperfine field rests on the calculated magnetic order, leaves out its orbital and dipolar parts, and isn't given as a value. At Sb in Pd₂MnSb it was 15% too large (Phys. Rev. C 13, OSTI 7362589).", "The isomer shift is against CaSnO₃ or SnO₂, from the density at the nucleus by a straight line that is fitted to the measured shifts of 27 sites. How well it ranks similar crystals hasn't been tested.", "Spin–orbit coupling is left out, which can move the gradients at and beside Sn. In our tests it moved some heavy elements' by next to nothing, and Bi's in Bi₂Se₃ by over half.", "The gradients are those of the magnetic state, whose order, uneven filling of the orbitals or slight distortion can give a site a gradient or an asymmetry that the structure's symmetry forbids.", "The remaining notes are on the crystal's structure and ground state.", "r²SCAN puts the magnetic metals Cr, Fe and Co too low in energy beside many of their compounds, so one that has been made can seem unstable, most of all where that element is among its competing phases.", "r²SCAN can give a metal moments that are too large, or that the real one lacks, and can choose the wrong order."], "caution": "The crystal's structure or ground state is in some doubt; see the notes after the results.", "structure": {"cell": {"a": 6.205}, "sites": [["Fe", "8c", 0.25, 0.25, 0.25], ["Nb", "4a", 0, 0, 0], ["Sn", "4b", 0.5, 0.5, 0.5]], "relaxed_in": "r²SCAN", "starting_structure": "a calculated one from the Alexandria database"}, "values": {"sites": {"Sn": {"isomer_shift_mm_per_s": 1.18, "quadrupole_splitting_mm_per_s": 0.07, "Vzz_1e21_V_per_m2": -0.89, "asymmetry": 0, "Vzz_axis": "along ⟨100⟩", "contact_hyperfine_field_T": null}}}, "ground_state": {"method": "r²SCAN", "program": "dft", "energy_above_hull_meV_per_atom": 66, "magnetic_order": "antiferromagnetic"}, "notes_on_the_results": {"notes": ["At Sn the calculation gives a contact hyperfine field of zero.", "By Löwdin's projections, Sn's valence shell holds 1.27 s and 3.24 p electrons, of which the p orbital along the axis of Vzz holds 1.08 electrons, and the two across it 1.08 each on average. These counts move charge from anions to cations, so they compare only between sites with like neighbours, and to about 0.03 electron. In our tests an imbalance of under 0.2 electron followed the gradient poorly. In a few test crystals an s electron was worth about +3.6 mm/s of shift, and a p electron −0.4.", "The structure's symmetry would allow no gradient at Sn, but the magnetic order, or a distortion too slight to be shown, breaks that symmetry.", "The remaining notes are on the crystal's structure and ground state.", "In its magnetic order, a distortion strains the crystal by up to 1.7%, which is averaged out in the structure that is given."]}, "run_times": {"this_property": ["r²SCAN single point with electric field gradients, 2 runs (8 atoms, spin-polarised): 40 s (1,536 k-points) and 58 s (3,380 k-points) on 16 vCPUs (AMD EPYC).", "r²SCAN single point (8 atoms, 720 k-points, spin-polarised): 72 s on 4 vCPUs (AMD EPYC).", "Together these used 31 vCPU-minutes."]}}